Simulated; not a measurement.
{"property": "adsorption energy", "adsorbate": "PH3", "adsorbate_name": "phosphine", "adsorbate_formula": "H3P", "surface": "W(110), with half a layer of O in threefold hollows (2×1)", "series": ["Adsorption of the hydrides of Si, P, S and Cl on W(110), with half a layer of O in threefold hollows (2×1), changing the element", "Adsorption of the hydrides of group 15 on W(110), with half a layer of O in threefold hollows (2×1), changing the element", "Adsorption of PH3 on metals with adsorbed O, changing the metal, with its usual cover of O"], "definition": "The energy of the slab with one adsorbate, less those of the relaxed clean slab and the free adsorbate, so that a negative one means binding. It has no zero-point, thermal or spin–orbit term.", "method": "Plane-wave PAW DFT, with a dipole correction and Gaussian smearing of 0.2 eV, extrapolated to none. r²SCAN+rVV10 relaxed the slabs at a cutoff of 570 eV with a Γ-centred 3×3 mesh. rev-vdW-DF2, vdW-DF2 and RPBE each relaxed the lowest structure and its references again, with no search of its own (so a looser form may be lower in it) and with the slab scaled to its own lattice, at 510 eV (570 for vdW-DF2). The free adsorbate is in a box, at Γ with 0.01 eV of smearing. The DFT code's cutoffs are the middle of a smooth edge, and its single points have its search for lower electronic states. The slab's runs have no spin.", "slab": "The slab was cut from the bulk crystal, with 4 atomic layers. The lowest 2 are held at the bulk's places. Its cell has 64 W and 8 O, and one adsorbate on one side, which is 0.88 per nm².", "search": "The learned potential PET-MAD with D3 and another learned potential proposed poses from 208 starts and 48 further moves. DFT took a few steps in 11 trials, and went on to relax 7. The search was for the whole molecule, and didn't look for its reactions, whose products may lie much lower. Starts were put in contact, so a barrier may lie between the gas and a structure here.", "known_errors": "This sort of face wasn't checked against measurements. On others r²SCAN+rVV10 mostly bound small adsorbates too strongly, with mean errors of 23% for atoms, radicals and CO on bare metals, 31% for other molecules there and 41% on bare conducting compounds. Against the RPA on its own structures, on Cu, Ru, Mo and TiN, r²SCAN+rVV10 bound molecules more strongly by 0.42 eV on average (44%, in 38 cases), and atoms and radicals by 0.45 eV (12%, in 17). rev-vdW-DF2 did so by 21% and 13%. In 70 random cases, two searches that were at least as thorough as this one differed by over 0.05 eV in five (by up to 1.2 eV, or about 50%), and in a sixth only one of them found a minimum with the molecule whole. So a lower structure is missed in a few per cent or more. In 25 cases, 1.3 to 2 times the area moved the energy by 0.02 eV on average (1%), and 0.19 at most. On ten metallic faces two more held layers moved CO's and O's energies by 0.06 eV on average (2%), and by 0.13 at most.", "adsorption_energy_eV": {"r²SCAN+rVV10": -1.22, "rev-vdW-DF2": -1.11, "vdW-DF2": -0.7, "RPBE": -0.52}, "agreement": "The 4 functionals agree on the sign. They span 0.70 eV, or 57% of r²SCAN+rVV10's value.", "lower_product_from_another_start": {"about": "So in r²SCAN+rVV10 the whole adsorbate is at best metastable. The barrier to this wasn't calculated and may be high, and other products may lie lower.", "binding": "It is split into PH2 (bonded to the surface's W) and H (bonded to the surface's W). Within the adsorbate 1 P–H bond opened.", "energy_from_the_same_zero_eV": {"r²SCAN+rVV10": -2.0, "rev-vdW-DF2": -1.74, "vdW-DF2": -0.91, "RPBE": -1.08}}, "log10_of_the_desorption_rate_per_s": {"about": "Only an estimate, which takes the binding energy for the barrier. Its prefactor of 1e15 per second is assumed, and could be off by two or three powers of ten. Each 0.1 eV of error in the energy is about another, and r²SCAN+rVV10 mostly binds too strongly, so the true rate is probably higher, and may lie outside the range. A reaction may come first.", "150 °C": {"r²SCAN+rVV10": 0, "range_over_the_functionals": [0, 9]}, "300 °C": {"r²SCAN+rVV10": 4, "range_over_the_functionals": [4, 10]}}, "in_r²SCAN+rVV10": {"geometry": {"about": "A bond here is a distance within 0.4 Å of the sum of two covalent radii, or 0.3 Å with H.", "binding": "Its P is bonded to 1 W of the surface.", "bonds_to_the_surface": {"adsorbate P (which had bonds to 3 H) to surface W (which had 1 O among its neighbours)": {"ang": [2.49], "bond_index_ICOBI": [0.54]}}, "height_of_its_lowest_P_over_the_outermost_O_ang": 1.34, "its_most_changed_bonds_free_and_adsorbed_ang": {"P–H": [[1.419, 1.409], [1.419, 1.413], [1.419, 1.413]]}, "angles_free_and_adsorbed_deg": {"at its bonded P": [[92.8, 92.8, 92.8], [98.3, 100.0, 100.5]]}, "largest_move_in_the_slab_but_for_H_ang": {"O": 0.17}, "shortest_distance_to_its_periodic_images_ang": 8.8}, "parts_of_the_energy_eV": {"straining_the_slab": 0.24, "straining_the_adsorbate": 0.08, "joining_the_two_in_those_shapes": -1.54}, "rVV10's_term_within_the_whole_eV": -0.26, "bader_charges_e": {"net_on_the_adsorbate's_atoms": 0.11, "at_its_closest_bonds_before_and_after": {"adsorbate P (which had bonds to 3 H)": [1.52, 1.6], "surface W (which had 1 O among its neighbours)": [0.38, 0.43]}}, "dipole_of_the_free_adsorbate_debye": 0.64, "work_function_clean_and_covered_eV": [5.13, 4.53], "d_band_centre_of_the_clean_site_from_the_fermi_level_eV": {"W": -0.18}, "vibrations": {"about": "Harmonic and unscaled. The slab is fixed but for atoms bonded to the adsorbate (unless 6.5 or more times as heavy as their partner), so some modes are partly the slab's. The zero-point change is with all of it fixed. The adsorbed list has only modes with over 12% of their kinetic energy on the adsorbate. Modes against the surface are rough, and those under 100 cm⁻¹ aren't listed.", "free_per_cm": [2404, 2403, 2392, 1132, 1132, 1000], "adsorbed_per_cm": [2453, 2404, 2403, 1107, 1083, 996, 554, 507, 280, 209, 125, 111], "change_of_zero_point_energy_on_adsorption_eV": 0.1}, "other_relaxed_structures": [{"binding": "Its P is bonded to 2 W of the surface.", "closest_bonds": ["adsorbate P (which had bonds to 3 H) to surface W (which had 2 O among its neighbours), 2.53 Å", "adsorbate P (which had bonds to 3 H) to surface W (which had 1 O among its neighbours), 2.94 Å"], "energy_from_the_same_zero_eV": -0.98}, {"binding": "No atom of it is within bonding distance of the surface, and it has no ordinary hydrogen bond.", "energy_from_the_same_zero_eV": -0.33}], "structure": {"about": "In Å, from the slab's nearest atom, with z along the outward normal.", "cell_ang": [[10.951, 0.0, 0.0], [-3.65, 10.325, 0.0], [0.0, 0.0, 25.0]], "adsorbate": ["P -0.43 -0.24 2.44", "H -1.52 -0.97 2.97", "H 0.64 -0.80 3.16", "H -0.56 0.96 3.17"], "nearest_atoms_of_the_slab": ["W 0.00 0.00 0.00", "O -3.08 -1.73 1.09", "O 1.63 0.93 1.14", "O 2.41 -1.73 1.11", "W -2.62 -0.07 -0.07", "O 0.57 3.45 1.08", "W -1.68 -2.66 -0.06", "O -3.99 0.86 1.09", "W 0.96 -2.54 -0.09", "W -0.86 2.63 -0.12", "O -2.18 -4.31 1.09"]}}, "as_the_other_functionals_relaxed_it": {"rev-vdW-DF2": {"lattice_longer_by_percent": 0.3, "bond_from_its_P_to_W_ang": 2.5}, "vdW-DF2": {"lattice_longer_by_percent": 2.7, "bond_from_its_P_to_W_ang": 2.6}, "RPBE": {"lattice_longer_by_percent": 1.1, "bond_from_its_P_to_W_ang": 2.53}}, "orbital_levels_from_the_vacuum_eV": {"about": "An empty level within 1.2 eV of the vacuum is left out.", "r²SCAN+rVV10": {"free_adsorbate": {"highest_filled": -6.95}}}, "runs_below": "They are those on the slab with its adsorbate, and any that ran out of memory. The references' had like inputs, and are left out with their warnings. The first steps were stopped after six on purpose, which the DFT code can call a failure.", "run_times": ["relaxations with a learned potential, and not DFT (76 atoms): 18 s on one shared H100.", "search for poses with the learned potential PET-MAD-S 1.6.0 and D3 (76 atoms): 492 s on 16 vCPUs (Intel Xeon).", "r²SCAN+rVV10 first steps from several poses in the DFT code, 4 runs (76 atoms): 217 to 1,627 s each on 8 vCPUs (AMD EPYC, Intel Xeon).", "r²SCAN+rVV10 relaxation, 5 runs (76 atoms): 109 to 764 s each on 8 vCPUs (AMD EPYC).", "r²SCAN+rVV10 forces at displaced structures, for vibrations, in the DFT code (76 atoms): 2,998 s on 8 vCPUs (AMD EPYC).", "run in the DFT code that needed more memory, 2 runs: 485 to 506 s each on 8 vCPUs (AMD EPYC).", "r²SCAN+rVV10 single point (76 atoms): 464 s on 16 vCPUs (AMD EPYC).", "r²SCAN+rVV10 single point, 3 runs (76 atoms): 315 to 639 s each on 8 vCPUs (AMD EPYC, Intel Xeon).", "rev-vdW-DF2 relaxation, 2 runs (76 atoms): 230 to 564 s each on 8 vCPUs (AMD EPYC, Intel Xeon).", "rev-vdW-DF2 single point, 2 runs (76 atoms): 174 to 187 s each on 8 vCPUs (Intel Xeon).", "vdW-DF2 relaxation, 2 runs (76 atoms): 626 to 674 s each on 8 vCPUs (Intel Xeon).", "vdW-DF2 single point, 2 runs (76 atoms): 143 to 296 s each on 8 vCPUs (Intel Xeon).", "RPBE relaxation, 2 runs (76 atoms): 217 to 245 s each on 8 vCPUs (AMD EPYC).", "RPBE single point, 2 runs (76 atoms): 83 to 171 s each on 8 vCPUs (AMD EPYC, Intel Xeon)."]}